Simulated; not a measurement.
{"formula": "Hg7SnP4Br6", "space_group": "P2_13", "property": "Mössbauer parameters", "of": {"nucleus": "119Sn"}, "method": {"name": "r²SCAN+rVV10", "program": "dft", "known_error": "In our tests its isomer shifts missed 27 measured ones by 0.12 mm/s on average, and its splittings were typically a quarter off, and too large for tin(II)."}, "notes": ["The parameters are for atoms at rest. Velocities are for the γ ray of 23.87 keV. The splitting has the sign of eQVzz, for the excited level's tabulated quadrupole moment Q of −132 mb (Stone, IAEA, INDC(NDS)-0833, 2021).", "The isomer shift is against CaSnO₃ or SnO₂, from the density at the nucleus by a straight line that is fitted to the measured shifts of 27 sites. How well it ranks similar crystals hasn't been tested.", "Spin–orbit coupling is left out, which can move the gradients at and beside Hg and Sn. In our tests it moved some heavy elements' by next to nothing, and Bi's in Bi₂Se₃ by over half.", "The remaining notes are on the crystal's structure and ground state.", "The gap in r²SCAN+rVV10 is typically 20 to 30% too narrow, by our tests."], "structure": {"cell": {"a": 12.534}, "sites": [["Hg", "4a", 0.0395, 0.0395, 0.0395], ["Hg", "12b", 0.0039, 0.752, 0.9301], ["Hg", "12b", 0.0765, 0.3204, 0.0961], ["Sn", "4a", 0.7605, 0.7605, 0.7605], ["P", "4a", 0.1493, 0.1493, 0.1493], ["P", "4a", 0.4305, 0.4305, 0.4305], ["P", "4a", 0.5309, 0.5309, 0.5309], ["P", "4a", 0.9299, 0.9299, 0.9299], ["Br", "12b", 0.0224, 0.7575, 0.6811], ["Br", "12b", 0.0564, 0.7979, 0.1907]], "relaxed_in": "r²SCAN+rVV10", "starting_structure": "a measured one from the Crystallography Open Database"}, "values": {"sites": {"Sn": {"isomer_shift_mm_per_s": 3.66, "quadrupole_splitting_mm_per_s": 0.83, "Vzz_1e21_V_per_m2": -10.1, "asymmetry": 0, "Vzz_axis": "along ⟨111⟩"}}}, "ground_state": {"method": "r²SCAN+rVV10", "program": "dft", "energy_above_hull_meV_per_atom": 0, "magnetic_order": "none"}, "notes_on_the_results": {"notes": ["By Löwdin's projections, Sn's valence shell holds 1.90 s and 1.65 p electrons, of which the p orbital along the axis of Vzz holds 0.64 electrons, and the two across it 0.50 each on average. These counts move charge from anions to cations, so they compare only between sites with like neighbours, and to about 0.03 electron. In our tests an imbalance of under 0.2 electron followed the gradient poorly. In a few test crystals an s electron was worth about +3.6 mm/s of shift, and a p electron −0.4."]}, "run_times": {"this_property": ["r²SCAN+rVV10 single point with electric field gradients (72 atoms, 3×3×3 k-mesh): 63 s on 16 vCPUs (Intel Xeon).", "r²SCAN+rVV10 single point (72 atoms, 3×3×3 k-mesh): 2.0 min on 16 vCPUs (Intel Xeon).", "Together these used 49 vCPU-minutes."]}}